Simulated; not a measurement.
{"formula": "PbTaF7", "space_group": "P2_1/m", "property": "lattice thermal conductivity", "of": {"temperature_K": 600}, "method": {"name": "the phonons' Boltzmann equation with three-phonon, four-phonon and isotope scattering, and wave-like tunnelling between branches, on forces from r²SCAN", "program": "The DFT code, phono3py 4.13 and FourPhonon 1.3, with our own scripts for the force constants", "known_error": "In our tests near 300 K, some in PBEsol, crystals that were too anharmonic for this method or had imaginary modes came out at 0.3 to 4 times the measured value."}, "notes": ["The crystal is taken as perfectly ordered, and any mixing of its elements on one kind of site, as in a solid solution, would usually lower the conductivity, and greatly if their masses differ widely.", "An element's sites are numbered in the order in which the structure lists them.", "Wavevectors q are in the reciprocal axes of the conventional cell.", "The vibrations are calculated without spin–orbit coupling, which can shift them with such heavy atoms.", "The remaining notes are on the crystal's structure and ground state.", "The gap of a halide in r²SCAN is typically 25 to 35% too narrow, by our tests.", "With spin–orbit coupling a gap in r²SCAN is usually too narrow, so it needn't be nearer the real one than the gap without."], "caution": "Some of these results are doubtful; see the notes after them.", "values": {"conductivity_W_per_m_K": null}, "structure": {"cell": {"a": 4.9, "b": 7.32, "c": 6.79, "beta": 93.92}, "sites": [["Pb", "2e", 0.0147, 0.25, 0.3187], ["Ta", "2e", 0.4639, 0.25, 0.7841], ["F", "2e", 0.1614, 0.25, 0.9488], ["F", "2e", 0.5937, 0.25, 0.5118], ["F", "2e", 0.6381, 0.25, 0.0543], ["F", "4f", 0.1969, 0.0774, 0.6403], ["F", "4f", 0.3264, 0.5303, 0.2097]], "relaxed_in": "r²SCAN", "starting_structure": "a calculated one from the Materials Project"}, "ground_state": {"method": "r²SCAN", "program": "dft", "energy_above_hull_meV_per_atom": 0, "magnetic_order": "none"}, "notes_on_the_results": {"notes": ["The conductivity isn't settled, since at 600 K the calculated widths of its phonons are on average 29.5% of their frequencies, counting none as over 100%, and we trust this perturbation theory only up to 8%. Without four-phonon scattering, whose calculated rates are unsure once they are so high, the mean width would be 12.4%. The fitted force constants give no imaginary phonon.", "The solution itself came to 0.67 W/(m K), as a mean over directions. That and the figures below may be far off, and count as no values. In our tests, crystals that were too anharmonic mostly came out at 0.4 to 0.9 times their measured conductivities, but CuI at 4 times. The force constants were fitted to the forces in 78 randomly displaced supercells, with Born charges found by perturbation theory with r²SCAN.", "By direction, the solution came to 0.62 W/(m K) along a, 0.64 along b and 0.73 along c.", "The heat capacity is 2.92 MJ/(m³ K). In displacements as large as classical thermal motion's, the cubic forces are 22% of the harmonic ones. The strongest bonds set that figure, which says little of a loosely held atom. Over all the modes, most of which carry little heat, the phonons' widths are on average 29.5% of their frequencies, and would be 12.4% without four-phonon scattering. Four-phonon collisions make 46% of the scattering of those that carry the heat.", "Half of the heat is carried by phonons below 235 cm⁻¹, and nine tenths below 577, in a spectrum that reaches 658 and whose widest gap runs from 159 to 226. Half is carried by free paths of over 0.25 nm, in modes that hold 6.0% of the heat capacity. Half is carried by phonons that are faster than 1.4 km/s, and half by those that live longer than 0.20 ps. These medians follow whichever modes still carry the heat, so more scattering can raise them.", "By frequency, in steps of 100 cm⁻¹ from zero, the shares of the heat are 44, 5, 13, 9, 10, 13 and 6%. By branch, counted from the lowest at each wavevector, the first 6 carry 11, 11, 3, 8, 1 and 2%, and the other 48 together 64%.", "These are the 8 modes with the largest shares of the heat on this mesh of 441 wavevectors, each with its number of equivalent wavevectors, its frequency, speed and lifetime, and their joint share: branch 4 at q = (1/9, 0, 0), ×2, 23 cm⁻¹, 3.1 km/s, 1.7 ps, 2.0%; branch 2 at q = (1/9, 0, 0), ×2, 19 cm⁻¹, 2.8 km/s, 1.6 ps, 1.6%; branch 2 at q = (0, 0, 1/7), ×2, 16 cm⁻¹, 2.5 km/s, 1.8 ps, 1.3%; branch 4 at q = (1/9, 1/7, 0), ×4, 32 cm⁻¹, 2.8 km/s, 0.69 ps, 1.1%; branch 1 at q = (1/9, 0, −1/7), ×2, 17 cm⁻¹, 2.0 km/s, 2.6 ps, 1.1%; branch 2 at q = (0, 1/7, 1/7), ×4, 20 cm⁻¹, 2.1 km/s, 1.1 ps, 1.0%; branch 1 at q = (1/9, 1/7, −1/7), ×4, 19 cm⁻¹, 1.8 km/s, 1.6 ps, 1.0%; branch 2 at q = (1/9, 0, 1/7), ×2, 19 cm⁻¹, 1.8 km/s, 2.6 ps, 0.8%. The modes nearest Γ also stand for the longer waves that the mesh misses, so their shares, and those of the lowest frequencies, depend on the mesh. The four-phonon rates are sampled at random, so the lifetime and share of a mode that is scattered mostly that way can be far off.", "It would be 21% higher without four-phonon scattering, the same with one isotope of each element, and the same by relaxation times, which treat every collision as resisting the flow. Tunnelling between modes gives 81% of it, or 0.54 W/(m K), which is left out of the shares of the heat above. In grains of 100 nm, whose walls scatter every phonon, it is 0.67 W/(m K), or 100% as much. That includes 0.54 W/(m K) of tunnelling, which was calculated again with the walls' scattering added to the modes' widths. Of the heat in those grains, tunnelling aside, half is carried below 238 cm⁻¹ and nine tenths below 577, and the lowest three branches carry 25%. With tunnelling, the conductivity within such a grain is 0.62 W/(m K) along a, 0.64 along b and 0.73 along c. Tunnelling isn't calculated again for the mean values without four-phonon scattering and with one isotope of each element, but is held at 0.54 W/(m K).", "By the fitted force constants, the lowest optical mode at Γ is 11 cm⁻¹, with 90% of its kinetic energy on F (35% on F5 and 24% on F3); and the lowest mode of the waves that double the cell, at q = (0, 1/2, 0), is 30 cm⁻¹, moving the atoms mostly along a, with 51% of its kinetic energy on Pb, 25% on F and 24% on Ta. Under 40 cm⁻¹ the fit can be off by tens of cm⁻¹, and can hide a weak instability. A mode can be low because its atoms are heavy, so these shares needn't show which atom is held most loosely.", "At 600 K its phonons are strongly damped. Heat then also shifts their frequencies, which is left out, and can change the value by a third or more.", "A separate calculation of its harmonic spectrum, by frozen waves, found no imaginary mode at its own wavevectors."]}, "run_times": {"this_property": ["Drawing of randomly displaced supercells: 2 s on 4 vCPUs (AMD EPYC).", "r²SCAN single point, 76 runs: from 9 s (54 atoms, 2×2×2 k-mesh) to 31 s (90 atoms, 2×2×2 k-mesh) on 16 vCPUs, summing to 17 min.", "r²SCAN single point, 6 runs (54 atoms): from 15 s (4 k-points) to 23 s (6 k-points) on 4 vCPUs (AMD EPYC), summing to 1.9 min.", "r²SCAN DFPT permittivity and Born charges with their ground state (18 atoms, 40 k-points, further k-points of its own for the field's response): 12 s on 16 vCPUs (AMD EPYC).", "phono3py and FourPhonon, phonon Boltzmann transport with three-phonon scattering and randomly sampled four-phonon processes, after a fit of force constants to given forces (18 atoms, 441 three-phonon q-points): 9.5 min on 16 vCPUs (AMD EPYC).", "Together these used 7.4 vCPU-hours."]}}